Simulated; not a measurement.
{"formula": "Hf10NiSnSb4", "space_group": "I422", "property": "Bader charges", "method": {"name": "r²SCAN, with Bader's analysis of the density", "program": "our DFT code", "known_error": "In our tests on over 100 crystals, our DFT code's and VASP's mean charges of an element differed by 0.01 e in the median, and by about 0.3 e at most, in perchlorates, where our DFT code's match a calculation with all the electrons."}, "notes": ["Sites are numbered by element in the order of the structure's list, and are given only where an element's atoms differ by 0.05 e or more.", "A Bader charge is not an oxidation state: in a salt it's usually smaller, and in an alloy it also counts how the atoms share the space.", "Our own script averages the atoms' charges, and gives any maximum of the density on a bond between two like atoms of a non-metal or metalloid to those atoms.", "Electrons between the atoms, as in an electride, count as an atom's unless the density has a maximum there.", "The values leave out spin–orbit coupling."], "structure": {"cell": {"a": 10.959, "c": 5.539}, "sites": [["Hf", "4c", 0, 0.5, 0], ["Hf", "16k", 0.0757, 0.2168, 0.2413], ["Ni", "2a", 0, 0, 0], ["Sn", "2b", 0, 0, 0.5], ["Sb", "8j", 0.1642, 0.6642, 0.25]], "relaxed_in": "r²SCAN", "starting_structure": "a calculated one, made by putting other elements into a structure from the Materials Project or the Crystallography Open Database and relaxing it with the learned potential PET-OMat"}, "values": {"mean_charges_e": {"Hf": 0.99, "Ni": -1.56, "Sn": -1.52, "Sb": -1.7}, "charges_of_unlike_sites_e": {"Hf1": 0.77, "Hf2": 1.04}, "mean_basin_volumes_Å3": {"Hf": 17.3, "Ni": 19.3, "Sn": 25.4, "Sb": 28.7}}, "ground_state": {"method": "r²SCAN", "program": "our DFT code", "energy_above_hull_meV_per_atom": 24, "magnetic_order": "none"}, "run_times": {"this_property": ["Our DFT code, r²SCAN single point with Bader charges (16 atoms, 320 k-points): 59 s on 16 vCPUs (Intel Xeon)."]}}